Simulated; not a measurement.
{"formula": "NbFe4Ru", "space_group": "F-43m", "property": "surface energy and work function", "of": {"face": "(1 0 0)", "termination": "half a plane of Ru, with 2 Fe at 0.85 Å beneath it as cut"}, "method": {"name": "r²SCAN on a slab", "program": "dft", "known_error": "In our r²SCAN tests on four faces of Fe and Ni, work functions were 0.25 to 1.0 eV too low, and Fe's mean surface energy matched measurement; other magnets' are untested."}, "notes": ["The slab was started in the crystal's magnetic order, and no other was tried at the face.", "The surface stress is rough: in our test on one face of a metal, it went from 0.8 to 1.9 N/m with the mesh and the thickness.", "The moments are sizes, for each element's outermost atoms, however deep those lie. Each is within a sphere whose radius is about 0.4 of its atom's shortest bond, so a change in that bond at the face changes the value by that alone.", "The cut leaves half of one plane on each side, and a face that ends in a whole plane can have very different values.", "The cut breaks 25.9 Fe–Ru (2.82 Å), 17.2 Fe–Fe (2.41 Å), 17.2 Nb–Fe (2.82 Å) and 8.6 Nb–Ru (2.95 Å) bonds per nm², for the two new faces together.", "The slab is bare and stoichiometric. A learned potential (PET-OMat) chose its cut and starting positions, from which r²SCAN relaxed it. A reconstruction may have been missed, and no other thickness was tried.", "The remaining notes are on the crystal's structure and ground state.", "r²SCAN puts the magnetic metals Cr, Fe and Co too low in energy beside many of their compounds, so one that has been made can seem unstable, most of all where that element is among its competing phases.", "r²SCAN can give a metal moments that are too large, or that the real one lacks, and can choose the wrong order."], "caution": "The crystal's structure or ground state is in some doubt; see the notes after the results.", "structure": {"cell": {"a": 6.812}, "sites": [["Nb", "4a", 0, 0, 0], ["Fe", "16e", 0.6248, 0.6248, 0.6248], ["Ru", "4c", 0.25, 0.25, 0.25]], "relaxed_in": "r²SCAN", "starting_structure": "a calculated one from the Alexandria database", "slab": {"atoms": 48, "thickness_A": 13.6, "surface_cell": {"a": 6.81, "b": 6.81, "gamma": 90.0}}}, "values": {"surface_energy_J_per_m2": 2.69, "work_function_eV": 4.37, "tensile_surface_stress_averaged_over_directions_N_per_m": 1.5, "outer_atoms_move_out_from_slab_middle_A": {"Ru": -0.49}, "moment_within_spheres_of_topmost_atoms_μB": {"Ru": 1.14, "Fe": 3.05, "Nb": 0.72}, "their_moment_within_spheres_in_the_crystal_μB": {"Ru": 1.41, "Fe": 2.73, "Nb": 0.56}}, "ground_state": {"method": "r²SCAN", "program": "dft", "energy_above_hull_meV_per_atom": 70, "magnetic_order": "ferrimagnetic"}, "notes_on_the_results": {"notes": ["Another cut of this face gives 2.74 J/m², as the mean of its two sides.", "Another cut of this face gives 2.65 J/m², as the mean of its two sides.", "The remaining notes are on the crystal's structure and ground state.", "The ground state leaves out spin–orbit coupling, which is strong on Ru, and can change or remove the moments, and with them the order and any gap."]}, "run_times": {"this_property": ["The learned potential PET-OMat, first guess at the structure, which DFT may not use (6 atoms): 10 s on 4 vCPUs (Intel Xeon).", "The learned potential PET-OMat, screening and relaxations of candidate slabs, 3 runs (at most 96 atoms): from 31 s (1 face) to 2.4 min (7 faces) on 16 vCPUs, summing to 3.6 min.", "r²SCAN relaxation in a fixed cell, 8 runs (spin-polarised, cell with vacuum): from 35 s (18 atoms, 64 k-points, 4 steps) to 6.9 min (60 atoms, 24 k-points, 5 steps) on 16 vCPUs (Intel Xeon), summing to 27 min.", "r²SCAN single point, 12 runs (spin-polarised): from 73 s (18 atoms, 144 k-points, cell with vacuum) to 13 min (60 atoms, 49 k-points, cell with vacuum) on 16 vCPUs, summing to 50 min.", "r²SCAN single point, 2 runs (6 atoms, spin-polarised): 3.8 min (2,448 k-points) and 4.4 min (2,880 k-points) on 4 vCPUs (Intel Xeon).", "Together these used 22 vCPU-hours.", "These runs were for 8 cuts of its faces together."]}}